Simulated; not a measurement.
{"title": "CH₂F₂ breaking the last Si–O back bond of (*O)SiF₃, on amorphous SiO₂ with 4.1 OH per nm² (after 2 HF), at site 1", "sort": "cleavage of the last back bond", "process": "chemical etching, by neutral molecules or atoms in a vacuum, with no ions, light or solvent", "equation": "(*O)SiF₃ + CH₂F₂(g) → *OCH₂F + SiF₄(g)", "notation": "A star marks an atom that is bound to the rest of the solid, a dot a dangling bond, and (g) one molecule or atom in the gas.", "surface": "amorphous SiO₂ with 4.1 OH per nm². On the reacting Si atom, F took the place of OH. The surface had already been through (*O)₃SiF + HF(g) → (*O)₂SiF₂ + *OH. Then came (*O)₂SiF₂ + HF(g) → (*O)SiF₃ + *OH. Each earlier step gave the lowest such product that a search found, whatever its barrier. The values are those of this slab's site 1 alone, and a glass's other sites can differ widely, even with the same formula.", "molecules": ["CH₂F₂, difluoromethane"], "series": [{"series": "A molecule breaks one of a surface atom's bonds (the proton's relay: none; the surface: amorphous SiO₂ with 4.1 OH per nm²; the site: 1; the bond: to *O (a back bond); the atom's end groups: F₃; the atom's bonds to the solid: 1; the earlier steps: 2 × HF)", "what_changes": "the etchant", "here": "CH₂F₂"}, {"series": "A molecule breaks one of a surface atom's bonds (the etchant: CH₂F₂; the proton's relay: none; the atom's end groups: F₃; the atom's bonds to the solid: 1; the earlier steps: 2 × HF; the kind of bond: one to the solid)", "what_changes": "the surface and its site", "here": "amorphous SiO₂ with 4.1 OH per nm²; site 1; (*O)SiF₃; bond to *O (a back bond)"}, {"series": "A molecule breaks one of a surface atom's bonds (the etchant: CH₂F₂; the proton's relay: none; the surface: amorphous SiO₂ with 4.1 OH per nm²; the site: 1; the atom's end groups at first: F; the kind of bond: one to the solid; the earlier steps' gas: HF)", "what_changes": "the number of earlier steps on that atom", "here": "2, (*O)SiF₃, bond to *O (a back bond)"}], "method": {"slab": "The slab was cut from a glass that the learned potential PET-MAD-S 1.6 quenched from the melt, and that r²SCAN+rVV10 relaxed to zero stress. Its lower part is held, and the cut bonds there are capped with H or OH. That potential chose which silanols to condense, and annealed the top, and r²SCAN+rVV10 then chose among several forms. For this record DFT relaxed all but the 34 held atoms of the slab's 104 (Si₂₉H₁₃O₅₉F₃), in a periodic cell of 12.05 by 12.04 Å at 91° (1.45 nm²) that is 27.5 Å high. The cell's sides and the held atoms' places were set beforehand, with our DFT code, another plane-wave PAW code.", "dft": "Plane-wave PAW DFT in VASP 6.6.1, with a cutoff of 500 eV, the Γ point alone, Gaussian smearing of 0.01 eV and a dipole correction. Each gas is one molecule in a box, at the same cutoff. The PAW datasets are VASP's C_GW_new, F_GW_new, H_GW, O_GW_new and Si, whose projectors are applied in real space on slabs. Structures were converged on r²SCAN+rVV10's own forces, to 0.03 eV/Å unless a doubt says otherwise, by our optimiser, in which a learned potential only chooses the next point. Each energy is then a single point from a fresh start, with its total moment held at a whole number. Where a closed shell on a slab had orbitals that polarise easily, or a narrow gap, a start with opposed moments was tried too, and a triplet if that won, if the gap was narrow or, in r²SCAN+rVV10, if one atom had filled and empty levels close together. A molecule with a small gap was tried at other total moments. Other methods began from r²SCAN+rVV10's moments, and on a slab kept an open shell's total. The lowest state is given, and that search can miss a lower one. The values in HSE06-D3(BJ), rev-vdW-DF2 and RPBE are such single points on r²SCAN+rVV10's structures, and not those methods' own minima or saddles. RPBE has no dispersion term, so can put a state that dispersion binds, as it does a large adsorbed molecule, far too high. Short launches in RPBE start each run, seed its spins, and print the charges of r²SCAN+rVV10's orbitals, which they then hold still. Their energies and forces, of which VASP can warn, aren't used. HSE06's exact exchange is on VASP's coarser grid (PRECFOCK = Fast), which by an estimate puts about 1% of such cases off by 0.02 to 0.05 eV, or over 10% of a small value.", "search": "Paths were searched with the potential PET-MAD (PET-MAD-S 1.6, learned from r²SCAN without spin), with D3(BJ) added. From 1 choice of reacting atoms it relaxed 179 poses with the bonds half made, tried to climb from 33 of them to saddles, and drove the bonds from 16 other starts, and found 5 paths, repeats included. 3 of the lowest paths were then tried in DFT. The record gives one that runs downhill from the gas if there is one, and otherwise the lowest, preferring those without side reactions. Each saddle has a negative curvature in DFT, and was followed down on both sides. A lower path, or another reaction altogether, may exist. Any barrier between the gas and the path's start wasn't searched for in DFT. Beside those counts, a second search from 40 new starts, with another learned potential, offered DFT no further path. The lowest product was also sought by a second search, from new starts.", "clusters": "A value “on a cluster” is the slab's in HSE06-D3(BJ), plus the named method's less HSE06-D3(BJ)'s on CH5F5OSi2, which is cut from each structure around the reacting atoms, with H on its 3 cut bonds. A gas is its own cluster. Those runs are PySCF's, all-electron and scalar-relativistic (X2C), with density fitting and no counterpoise correction. The functionals are in x2c-TZVPPall with added diffuse functions, and the VV10 and rVV10 terms are evaluated on densities that were converged without them. CCSD(T) is on restricted Hartree–Fock orbitals in x2c-TZVPPall, with a frozen core, and without the empty natural orbitals that MP2 and HSE06 hardly fill. MP2 adds those orbitals and the step to x2c-QZVPPall with diffuse functions, without extrapolating. Whatever the cluster leaves out, such as most of a molecule's binding by dispersion, stays the hybrid's. As a test of the cut, the change from r²SCAN+rVV10 to HSE06-D3(BJ) in the barrier differs by 0.12 eV between cluster and slab, or 6% of that value. In six steps of deposition, ωB97M-V's values on a cluster lay a mean 0.07 eV (6%) from its values on the whole slab in our DFT code, mostly binding more, and 0.19 eV (25%) for one adsorption.", "zero_point_terms": "They are harmonic, from the vibrations of 11 atoms at and around the reacting bonds, with all the others held. DFT's are from central differences of 0.03 Å, which soften the turning of an X–H, so that a free H₂'s or HF's reads up to about 200i cm⁻¹. "}, "known_errors": ["Where 17 saddles from the same search were set against experiments, mostly for small molecules on silicon and metals, r²SCAN+rVV10's energy from the gas was off by 0.38 eV on average (70% of their mean size), and too low in 16. Against seven measured activation energies of eliminations from silanes, halodisilanes and germanes in the gas, r²SCAN+rVV10 with zero-point terms was off by 0.18 eV on average (8%), and missed our mark on the changes between like reactions (0.28 eV off, or about 100% of their mean size). On those molecules ωB97M-V (7%) and CCSD(T) (5%) met our marks. The highest step of one atom's removal didn't predict the measured activation energies of eight whole etches of Si and SiO₂, and missed our mark. Three of those, all by halogens or their atoms, had a stage for which no path to a stable product was found, and the other five were off by 0.8 eV on average (about 80%). These checks, and any counts of repeated searches, are from calculations in our DFT code, another code. The quickest 26 of 28 steps that were searched afresh in both codes had the same sort of outcome, though in one a search found only a part of the path. Their r²SCAN+rVV10 barriers and other energies differed by a mean 0.018 eV (under 2%), and by at most 0.05 eV but for two reaction energies (0.13 and 0.28 eV), whose searches probably found different products. The other 2 weren't compared.", "In a random 44 steps with a whole barrier, a harder search from another seed moved that by a mean 0.04 eV (3%), and lowered no highest saddle by over 0.05 eV, but in two it found only a barrier 0.3 or 0.5 eV (5 or 48%) higher. Of eight with a partial or stray path, it lowered one by 1.05 eV (75% of those barriers' mean). Of 11 with no barrier, it gave a saddle in one. ", "Energies are electronic ones, extrapolated to no smearing, with no zero-point, thermal or entropy terms and no spin–orbit coupling. They hold for this slab and coverage, and the slab's size wasn't varied for this case.", "A surface that earlier steps prepared may not be in its lowest form. "], "doubts": ["This is one patch of 1.5 nm² of one glass, whose sites differ from each other and from other patches'. It has strained small rings, and hollows about 5 Å deep."], "reacting_bonds": {"mechanism_searched": "The reacting Si atom gains F, and the O atom from which it parts gains CH₂F.", "site_and_mechanism": "directly", "bonds_to_form": ["Si74–F108", "O78–C105"], "bonds_to_break": ["F108–C105", "Si74–O78"]}, "outcome": "One saddle was found on the path.", "values": [{"quantity": "barrier", "definition": "The energy of the saddle less that of the adsorbed complex. The path itself starts 0.29 eV above the latter, and no barrier between those two was calculated.", "eV": {"r²SCAN+rVV10": 2.04, "CCSD(T) on a cluster": 2.27, "HSE06-D3(BJ)": 2.21, "rev-vdW-DF2": 1.98, "RPBE": 2.24, "ωB97M-V on a cluster": 2.12}, "agreement": "The slab's 3 methods with dispersion span 0.23 eV, or 11% of r²SCAN+rVV10's value.", "zero_point_term_to_add_eV": {"r²SCAN+rVV10": -0.06}}, {"quantity": "saddle's energy from the gas", "definition": "The energy of the saddle less that of the reactants apart. It's negative where the saddle lies below the gas's level.", "eV": {"r²SCAN+rVV10": 1.66, "CCSD(T) on a cluster": 1.98, "HSE06-D3(BJ)": 1.93, "rev-vdW-DF2": 1.7, "RPBE": 2.44, "ωB97M-V on a cluster": 1.82}, "agreement": "The slab's 3 methods with dispersion agree on the sign, and span 0.27 eV, or 16% of r²SCAN+rVV10's value. RPBE, without dispersion, has the same sign as r²SCAN+rVV10.", "zero_point_term_to_add_eV": {"r²SCAN+rVV10": -0.03}}, {"quantity": "reverse barrier", "definition": "The energy of the saddle less that of the path's end.", "eV": {"r²SCAN+rVV10": 1.95, "CCSD(T) on a cluster": 2.2, "HSE06-D3(BJ)": 2.08, "rev-vdW-DF2": 1.88, "RPBE": 2.14, "ωB97M-V on a cluster": 2.03}, "agreement": "The slab's 3 methods with dispersion span 0.20 eV, or 10% of r²SCAN+rVV10's value.", "zero_point_term_to_add_eV": {"r²SCAN+rVV10": -0.08}}, {"quantity": "largest rise", "definition": "Each method's own largest rise from one state to a later one, between the reactants and the products, among the states that it calculated. In r²SCAN+rVV10 it's from the adsorbed complex to the saddle.", "eV": {"r²SCAN+rVV10": 2.04, "CCSD(T) on a cluster": 2.27, "HSE06-D3(BJ)": 2.21, "rev-vdW-DF2": 1.98, "RPBE": 2.44, "ωB97M-V on a cluster": 2.12}, "agreement": "The slab's 3 methods with dispersion span 0.23 eV, or 11% of r²SCAN+rVV10's value.", "zero_point_term_to_add_eV": {"r²SCAN+rVV10": -0.06}}, {"quantity": "adsorption energy", "definition": "The energy of the adsorbed complex less that of the reactants apart. It's negative where the gas binds, before it reacts. Only places near the reacting sites were searched.", "eV": {"r²SCAN+rVV10": -0.38, "CCSD(T) on a cluster": -0.29, "HSE06-D3(BJ)": -0.28, "rev-vdW-DF2": -0.28, "RPBE": 0.2, "ωB97M-V on a cluster": -0.3}, "agreement": "The slab's 3 methods with dispersion agree on the sign, and span 0.10 eV, or 26% of r²SCAN+rVV10's value. RPBE, without dispersion, has the opposite sign to r²SCAN+rVV10.", "zero_point_term_to_add_eV": {"r²SCAN+rVV10": 0.03}}, {"quantity": "reaction energy", "definition": "The energy of the products apart less that of the reactants apart. It's negative where the step releases energy. The surface after was relaxed from this path's end, and may not be in its lowest form.", "eV": {"r²SCAN+rVV10": 0.14, "CCSD(T) on a cluster": 0.11, "HSE06-D3(BJ)": 0.17, "rev-vdW-DF2": 0.1, "RPBE": -0.04, "ωB97M-V on a cluster": 0.14}, "agreement": "The slab's 3 methods with dispersion agree on the sign, and span 0.07 eV, or 50% of r²SCAN+rVV10's value. RPBE, without dispersion, has the opposite sign to r²SCAN+rVV10.", "zero_point_term_to_add_eV": {"r²SCAN+rVV10": 0.01}}, {"quantity": "reaction energy to the lowest product found", "definition": "The same equation's energy, to the lowest product of a separate search over sites and conformers, which a learned potential proposed and DFT relaxed. No path to that product was calculated. This case's series take this value. Its route or site: directly. In it O78 is bonded to C105 and Si71; C105 is bonded to H106, H107, O78 and F109.", "eV": {"r²SCAN+rVV10": -0.1, "HSE06-D3(BJ)": -0.05, "rev-vdW-DF2": -0.14, "RPBE": -0.18}, "agreement": "The slab's 3 methods with dispersion agree on the sign, and span 0.09 eV. RPBE, without dispersion, has the same sign as r²SCAN+rVV10."}, {"quantity": "reaction energy before anything leaves", "definition": "The energy of the path's end less that of the reactants apart.", "eV": {"r²SCAN+rVV10": -0.28, "CCSD(T) on a cluster": -0.22, "HSE06-D3(BJ)": -0.15, "rev-vdW-DF2": -0.18, "RPBE": 0.3, "ωB97M-V on a cluster": -0.21}, "agreement": "The slab's 3 methods with dispersion agree on the sign, and span 0.13 eV, or 46% of r²SCAN+rVV10's value. RPBE, without dispersion, has the opposite sign to r²SCAN+rVV10.", "zero_point_term_to_add_eV": {"r²SCAN+rVV10": 0.04}}, {"quantity": "desorption energy of what leaves", "definition": "The energy of the products apart less that of the path's end. It includes the surface's relaxation afterwards, and no barrier to it was searched for. In r²SCAN+rVV10 its surface after the step lies 0.24 eV above the lowest product found, so a better way to the gas may need up to that much less.", "eV": {"r²SCAN+rVV10": 0.42, "CCSD(T) on a cluster": 0.33, "HSE06-D3(BJ)": 0.31, "rev-vdW-DF2": 0.28, "RPBE": -0.34, "ωB97M-V on a cluster": 0.36}, "agreement": "The slab's 3 methods with dispersion agree on the sign, and span 0.14 eV, or 33% of r²SCAN+rVV10's value. RPBE, without dispersion, has the opposite sign to r²SCAN+rVV10.", "zero_point_term_to_add_eV": {"r²SCAN+rVV10": -0.03}}], "rate_constants": {"about": "log₁₀ of rates in s⁻¹ over one saddle at one site, by harmonic transition-state theory. Each takes its method's energies, and r²SCAN+rVV10's quantum vibrations of the atoms that the zero-point terms cover, with those under 50 cm⁻¹ raised to that. The spread is that of the methods with dispersion. It isn't the whole error, since tunnelling, other paths, anharmonic motion and the other atoms' entropy are left out. None is given where a barrier is too low for the theory, or from a molecule that the method binds by under 3kT. They haven't been checked against measurements, and aren't rates of growth or etching.", "tables": [{"of": "From the gas over the saddle. It's for a free site and an ideal gas at 1 Torr, and holds while adsorbed molecules mostly desorb again. None is given where they would mostly fill the site.", "rates": [{"celsius": 25, "log10_per_second": {"r²SCAN+rVV10": -27.1, "CCSD(T) on a cluster": -32.5, "HSE06-D3(BJ)": -31.6, "rev-vdW-DF2": -27.7, "RPBE": -40.3, "ωB97M-V on a cluster": -29.7}, "spread_in_decades": 5.4}, {"celsius": 250, "log10_per_second": {"r²SCAN+rVV10": -15.0, "CCSD(T) on a cluster": -18.0, "HSE06-D3(BJ)": -17.6, "rev-vdW-DF2": -15.3, "RPBE": -22.5, "ωB97M-V on a cluster": -16.5}, "spread_in_decades": 3.0}, {"celsius": 600, "log10_per_second": {"r²SCAN+rVV10": -8.3, "CCSD(T) on a cluster": -10.1, "HSE06-D3(BJ)": -9.8, "rev-vdW-DF2": -8.5, "RPBE": -12.8, "ωB97M-V on a cluster": -9.2}, "spread_in_decades": 1.8}]}, {"of": "From the adsorbed complex over the saddle. The molecule can desorb instead, so this doesn't rank gases by how readily they react.", "rates": [{"celsius": 25, "log10_per_second": {"r²SCAN+rVV10": -22.1, "CCSD(T) on a cluster": -26.0, "HSE06-D3(BJ)": -25.1, "rev-vdW-DF2": -21.2, "RPBE": null, "ωB97M-V on a cluster": -23.5}, "spread_in_decades": 4.8}, {"celsius": 250, "log10_per_second": {"r²SCAN+rVV10": -7.8, "CCSD(T) on a cluster": -10.0, "HSE06-D3(BJ)": -9.5, "rev-vdW-DF2": -7.3, "RPBE": null, "ωB97M-V on a cluster": -8.6}, "spread_in_decades": 2.7}, {"celsius": 600, "log10_per_second": {"r²SCAN+rVV10": -0.1, "CCSD(T) on a cluster": -1.4, "HSE06-D3(BJ)": -1.1, "rev-vdW-DF2": 0.2, "RPBE": null, "ωB97M-V on a cluster": -0.6}, "spread_in_decades": 1.6}]}, {"of": "Backwards from the path's end over the saddle. The molecule can desorb instead, so this doesn't rank gases by how readily they react.", "rates": [{"celsius": 25, "log10_per_second": {"r²SCAN+rVV10": -19.7, "CCSD(T) on a cluster": -24.0, "HSE06-D3(BJ)": -21.9, "rev-vdW-DF2": -18.5, "RPBE": null, "ωB97M-V on a cluster": -21.1}, "spread_in_decades": 5.5}, {"celsius": 250, "log10_per_second": {"r²SCAN+rVV10": -6.0, "CCSD(T) on a cluster": -8.5, "HSE06-D3(BJ)": -7.3, "rev-vdW-DF2": -5.4, "RPBE": null, "ωB97M-V on a cluster": -6.9}, "spread_in_decades": 3.1}, {"celsius": 600, "log10_per_second": {"r²SCAN+rVV10": 1.3, "CCSD(T) on a cluster": -0.2, "HSE06-D3(BJ)": 0.5, "rev-vdW-DF2": 1.7, "RPBE": null, "ωB97M-V on a cluster": 0.8}, "spread_in_decades": 1.9}]}]}, "notes": ["Where two minima follow each other on the path, the saddle between them wasn't located. They can differ in conformation or in bonding.", "Si74–O78 parted between intermediate 1 and the path's end, along a rough scan that rose by 0.01 eV at most and stayed below the highest saddle."], "states": {"about": "All of these are r²SCAN+rVV10's, unless a key names another method. An atom's number is its place in the cell, and a bonded neighbour is any atom within about 1.3 times the sum of the covalent radii, which at a saddle can be a mere contact. Energies count from the surface before the step, with any arriving gas far away. An imaginary wavenumber is from DFT's curvature along a direction that the optimiser's model gave, so its size is roughly a lower limit. Stiff vibrations are the harmonic ones above 1300 cm⁻¹, of the atoms around the reacting bonds alone. A slab's gap and edges are those of the whole thin slab at its k-points, surface states and underside included, so they aren't the material's own. Where a molecule has no bound empty level, its LUMO is a state of its box. The dipole is the whole cell's, and is positive where its positive end is on top. Bader's charges are from VASP's smooth valence density, in basins that critic2 found, and in tests lay up to 0.23 e from those of our DFT code (about 6% of Si's, and 10% of H's). ", "in_order": [{"state": "the surface before the step", "is": "a minimum", "lengths_Å": {"Si74–O78": 1.6}, "bonded_neighbours_Å": {"Si74": "F100 1.56, F103 1.57, F101 1.57, O78 1.60", "O78": "Si74 1.60, Si71 1.63"}, "bader_charges_e": {"Si74": 3.28, "O78": -1.62}, "gap_eV": {"r²SCAN+rVV10": 6.43, "HSE06-D3(BJ)": 7.52}, "band_edges_from_the_vacuum_eV": {"r²SCAN+rVV10": {"highest_filled": -8.19, "lowest_empty": -1.76}, "HSE06-D3(BJ)": {"highest_filled": -9.15, "lowest_empty": -1.62}}, "dipole_e_Å": -0.34, "angles_deg": {"Si74–O78–Si71": 142}}, {"state": "the arriving gas", "is": "a molecule of CH₂F₂", "lengths_Å": {"F108–C105": 1.36}, "stiff_vibrations_per_cm": [1437, 1518, 3028, 3103], "bonded_neighbours_Å": {"C105": "H106 1.09, H107 1.09, F108 1.36, F109 1.36", "F108": "C105 1.36"}, "bader_charges_e": {"C105": 1.16, "F108": -0.67}, "homo_lumo_gap_eV": {"r²SCAN+rVV10": 8.4, "HSE06-D3(BJ)": 9.16}}, {"state": "the adsorbed complex", "is": "a minimum off the path, the lowest that was found with the gas whole, which may lie at another site", "energy_eV": -0.38, "lengths_Å": {"F108–C105": 1.37, "F108–H93": 2.39, "F108–Si71": 3.33}, "stiff_vibrations_per_cm": [1438, 1508, 3044, 3134], "bonded_neighbours_Å": {"Si71": "O65 1.61, O92 1.62, O66 1.64, O78 1.64", "H93": "O92 0.96", "C105": "H106 1.09, H107 1.09, F109 1.36, F108 1.37", "F108": "C105 1.37"}, "bader_charges_e": {"Si71": 3.24, "H93": 0.66, "C105": 1.12, "F108": -0.68, "sum over the atoms from the gas": -0.01}, "gap_eV": {"r²SCAN+rVV10": 6.47, "HSE06-D3(BJ)": 7.61}, "dipole_e_Å": -0.3}, {"state": "the path's start", "is": "a minimum", "energy_eV": -0.09, "lengths_Å": {"Si74–F108": 3.75, "O78–C105": 3.29, "F108–C105": 1.38, "Si74–O78": 1.58}}, {"state": "the saddle", "is": "a saddle", "energy_eV": 1.66, "lengths_Å": {"Si74–F108": 1.68, "O78–C105": 2.38, "F108–C105": 2.37, "Si74–O78": 1.67}, "angles_deg": {"C105–F108–Si74": 107, "O78–Si74–F108": 87, "F108–C105–O78": 58, "Si74–O78–C105": 107}, "imaginary_wavenumber_per_cm": 200, "stiff_vibrations_per_cm": [1369, 1519, 2985, 3226], "bonded_neighbours_Å": {"Si74": "F101 1.59, F100 1.62, F108 1.68, F103 1.72, O78 1.67", "O78": "Si71 1.63, Si74 1.67", "C105": "H106 1.09, H107 1.10, F109 1.26", "F108": "Si74 1.68"}, "bader_charges_e": {"Si74": 3.3, "O78": -1.55, "C105": 0.78, "F108": -0.82}, "gap_eV": {"r²SCAN+rVV10": 2.59, "HSE06-D3(BJ)": 3.95}, "dipole_e_Å": -0.55}, {"state": "intermediate 1", "is": "a minimum", "energy_eV": -0.11, "lengths_Å": {"Si74–F108": 1.59, "O78–C105": 1.44, "F108–C105": 3.24, "Si74–O78": 2.12}}, {"state": "the path's end", "is": "a minimum", "energy_eV": -0.28, "lengths_Å": {"Si74–F108": 1.56, "O78–C105": 1.4, "F108–C105": 3.58, "Si74–O78": 2.92}, "stiff_vibrations_per_cm": [1427, 1516, 3059, 3137], "bonded_neighbours_Å": {"Si74": "F101 1.56, F108 1.56, F100 1.56, F103 1.57", "O78": "C105 1.40, Si71 1.66", "C105": "H107 1.09, H106 1.09, F109 1.39, O78 1.40", "F108": "Si74 1.56"}, "bader_charges_e": {"Si74": 3.29, "O78": -1.39, "C105": 1.04, "F108": -0.83}, "gap_eV": {"r²SCAN+rVV10": 6.23, "HSE06-D3(BJ)": 7.35}, "dipole_e_Å": -0.35}, {"state": "the surface after the step", "is": "a minimum", "lengths_Å": {"O78–C105": 1.39}, "stiff_vibrations_per_cm": [1429, 1519, 3039, 3121], "bonded_neighbours_Å": {"O78": "C105 1.39, Si71 1.65", "C105": "H107 1.09, H106 1.09, F109 1.39, O78 1.39"}, "bader_charges_e": {"O78": -1.39, "C105": 1.1}, "gap_eV": {"r²SCAN+rVV10": 6.22, "HSE06-D3(BJ)": 7.31}, "band_edges_from_the_vacuum_eV": {"r²SCAN+rVV10": {"highest_filled": -7.79, "lowest_empty": -1.57}, "HSE06-D3(BJ)": {"highest_filled": -8.73, "lowest_empty": -1.42}}, "dipole_e_Å": -0.19}, {"state": "the leaving gas", "is": "a molecule of SiF₄", "lengths_Å": {"Si74–F108": 1.56}, "bonded_neighbours_Å": {"Si74": "F103 1.56, F101 1.56, F100 1.56, F108 1.56", "F108": "Si74 1.56"}, "bader_charges_e": {"Si74": 3.3, "F108": -0.82}, "homo_lumo_gap_eV": {"r²SCAN+rVV10": 10.5, "HSE06-D3(BJ)": 11.51}}]}, "structures": {"about": "Positions in Å of the reacting groups and the atoms that hold them, with the vacuum along +z. The minima and saddles are r²SCAN+rVV10's. The slab is periodic in its plane, so two bonded atoms may be printed a cell apart.", "the path's start": "Si71 10.95 0.46 14.54; Si74 9.44 1.57 16.91; O78 9.95 0.53 15.83; F100 8.01 2.15 16.63; F101 9.44 0.93 18.33; F103 10.40 2.84 16.94; C105 9.60 -2.64 16.66; H106 10.38 -1.93 16.97; H107 9.68 -2.95 15.62; F108 8.37 -2.02 16.84; F109 9.64 -3.72 17.47", "the saddle": "Si71 11.02 0.47 14.53; Si74 9.43 1.46 16.98; O78 10.11 0.41 15.88; F100 7.97 2.05 16.59; F101 10.15 1.88 18.33; F103 10.13 2.81 16.18; C105 9.22 -1.75 16.34; H106 10.22 -1.90 15.96; H107 8.37 -1.32 15.79; F108 8.71 0.12 17.70; F109 8.97 -2.35 17.42", "the path's end": "Si71 10.91 0.36 14.53; Si74 9.09 2.73 17.21; O78 9.81 0.29 15.76; F100 8.67 4.02 17.99; F101 9.62 1.70 18.26; F103 10.23 3.10 16.19; C105 9.82 -0.82 16.62; H106 9.67 -1.75 16.07; H107 9.07 -0.66 17.40; F108 7.82 2.15 16.49; F109 11.06 -0.88 17.23"}, "run_times": ["search for the lowest product with the learned potential PET-MAD and D3(BJ), 3 runs (102 to 109 atoms): 552 to 700 s each on 16 vCPUs (AMD EPYC).", "relaxations with the learned potential PET-MAD and D3(BJ) (104 atoms): 685 s on 8 vCPUs (Intel Xeon).", "search for the step's paths with the learned potential PET-MAD and D3(BJ) (109 atoms): 7,406 s on 16 vCPUs (AMD EPYC).", "starts for a second search with the learned potential PET-MAD and D3(BJ) (109 atoms): 571 s on 8 vCPUs (AMD EPYC).", "searches for saddles and their ends with a learned potential, and not DFT (109 atoms): 228 s on one shared H100.", "first guesses at the step's saddles with the learned potential PET-MAD and D3(BJ) (109 atoms): 546 s on 16 vCPUs (AMD EPYC).", "relaxations with a learned potential, and not DFT (104 atoms): 14 s on one shared H100.", "checks of the proposed structures with the learned potential PET-MAD and D3(BJ) (109 atoms): 75 s on 8 vCPUs (AMD EPYC).", "single points of a molecule or a capped cluster in HSE06-D3(BJ), ωB97M-V, r²SCAN+rVV10, in a triple-zeta basis, in PySCF, 7 runs (5 to 14 atoms): 31 to 107 s each on 8 vCPUs (AMD EPYC, Intel Xeon).", "CCSD(T) of a molecule or a capped cluster in a triple-zeta basis, with MP2 in a quadruple-zeta one, in PySCF, 4 runs (5 to 9 atoms): 20 to 114 s each on 8 vCPUs (AMD EPYC, Intel Xeon).", "CCSD(T) of a molecule or a capped cluster in a triple-zeta basis, with MP2 in a quadruple-zeta one, in PySCF, 3 runs (14 atoms): 536 to 594 s each on 16 vCPUs (AMD EPYC)."]}